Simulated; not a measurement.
{"formula": "SrS3", "space_group": "P-42_1m", "property": "point defect", "of": {"defect": "P on S's site", "site": ["S", "2c", 0, 0.5, 0.1936]}, "method": {"name": "DD-RSH-CAM supercell at one k-point, with the atoms held where r²SCAN left them after a search in PBEsol, and corrected for its size", "program": "VASP 6.6.1, with our DFT code for the band gap and the permittivities, and pydefect 0.10.1 for the correction", "known_error": "Four deep acceptors' levels were 0.4 to 1.2 eV deeper than measured."}, "notes": ["Charges from +1 to −1 were calculated, in a supercell of 48 atoms whose images lie 9.5 Å apart. There, at one mean-value k-point, away from Γ, VASP relaxed eleven defect structures with PBEsol, and then, with r²SCAN, the best at each charge that the defect held. A relaxation stops, often at its first step in the second functional, once it is predicted to gain under 4 meV more in the first or 8 meV in the second, and that gain is counted. One that runs out of steps may have up to 50 meV left. The size correction (after Kumagai and Oba) uses a static permittivity of 11.3 to 14.2 by axis. Of two sites it is on the one that is lowest at a charge of −1, by 1.30 eV in PBEsol. Its other charges were started only there, and on another site its levels may differ.", "VASP then ran DD-RSH-CAM on four of the defect's structures and on the perfect cell, with the atoms held. Those are the states that were stable in r²SCAN or might become so, and the hybrid hasn't tested any other charge. The valence-band top is the perfect cell's highest level, moved by r²SCAN's step from its k-point to the true top, and the gap of 3.0 eV is DD-RSH-CAM's by our DFT code. DD-RSH-CAM's share of exact exchange falls from 100% at short range to 18% at long range, which is the inverse of the crystal's electronic permittivity, and is half way between at 0.4 Å.", "Only the nearest neighbours are listed, so longer bonds may be left out.", "The remaining notes are on the crystal's structure and ground state.", "The gap in r²SCAN is typically 20 to 30% too narrow, by our tests."], "caution": "Some of these results are doubtful; see the notes after them.", "structure": {"cell": {"a": 6.752, "c": 3.961}, "sites": [["Sr", "2a", 0, 0, 0], ["S", "2c", 0, 0.5, 0.1936], ["S", "4e", 0.1846, 0.6846, 0.4734]], "relaxed_in": "r²SCAN", "starting_structure": "a calculated one from the Materials Cloud three-dimensional crystals database, as copied in the data set Massive Atomic Diversity"}, "values": {"host_band_gap_eV": 3.05, "stable_charges": [1, 0, -1], "transition_levels": [{"charges": "+1/0", "above_valence_band_eV": 0.88, "below_conduction_band_eV": 2.17}, {"charges": "0/-1", "above_valence_band_eV": 1.31, "below_conduction_band_eV": 1.73}]}, "ground_state": {"method": "r²SCAN", "program": "our DFT code", "energy_above_hull_meV_per_atom": 40, "magnetic_order": "none"}, "notes_on_the_results": {"notes": ["As the Fermi level rises through the gap, the defect's charge goes from +1 to 0, then −1. (+1/0) lies 0.88 eV above the valence-band top and 2.17 eV below the conduction-band bottom. (0/−1) lies 1.31 eV above the valence-band top and 1.73 eV below the conduction-band bottom.", "Counting from the valence-band top, the study from r²SCAN's energies, in HSE06's gap of 2.6 eV, has (+1/0) at 0.70 eV; (0/−1) at 1.09 eV. That puts (+1/0) 1.88 eV and (0/−1) 1.50 eV below HSE06's conduction-band bottom. Not all of that study's levels are settled.", "At a charge of −1, it has 3 S at 2.10 to 2.13 Å, where S had 2 S at 2.08 Å, and lies 0.6 Å off the site. At a charge of 0, with one unpaired electron and 60% of the atoms' spin on two S, it has 3 S at 2.06 to 2.12 Å, where S had 2 S at 2.08 Å, and lies 0.7 Å off the site. At a charge of +1, it has 3 S at 2.01 to 2.13 Å, where S had 2 S at 2.08 Å, and lies 1.0 Å off the site.", "The remaining notes are on the crystal's structure and ground state.", "Another structure of this formula, one from the Materials Project in space group Aea2, lies 7 meV per atom below the crystal."]}, "run_times": {"this_property": ["Our DFT code, r²SCAN DFPT permittivity and Born charges with their ground state (8 atoms, 80 k-points, further k-points of its own for the field's response): 26 s on 4 vCPUs (AMD EPYC).", "Our DFT code, RPA@r²SCAN dielectric matrix at one q-point with its ground state (8 atoms, 2 k-points, 753 empty bands, 150 eV screening cutoff): 10 s on 16 vCPUs (AMD EPYC).", "Our DFT code, DD-RSH-CAM single point (8 atoms, 54 k-points): 23 s on 16 vCPUs (AMD EPYC).", "Our DFT code, DD-RSH-CAM's screened stand-in single point with band energies (8 atoms, 54 k-points, bands at 3 k-points): 33 s on 16 vCPUs (AMD EPYC).", "Our DFT code, r²SCAN single point (8 atoms, 48 k-points): 5 s on 4 vCPUs (AMD EPYC).", "Our DFT code, HSE06 single point with band energies (8 atoms, 54 k-points, bands at 3 k-points): 29 s on 16 vCPUs (AMD EPYC).", "Our DFT code, r²SCAN single point with band energies (8 atoms, 108 k-points, bands at 4 k-points): 8 s on 4 vCPUs (AMD EPYC).", "Our DFT code, r²SCAN DFPT Γ-point phonons, permittivity and Born charges with their ground state (8 atoms, 80 k-points, further k-points of its own for the field's response): 18 s on 16 vCPUs (AMD EPYC).", "pydefect, finite-size charge corrections, 26 runs: 2 to 4 s each on 4 vCPUs, summing to 70 s.", "Its runs, timed or not, include those on the perfect crystal, and the semilocal search for the defect's structures."]}}